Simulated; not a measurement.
{"formula": "MnZrV2O6", "space_group": "P1", "property": "relaxed structure and formation energy", "method": {"name": "r²SCAN+U (U = 1.7 eV on Mn and 1 eV on V)", "program": "dft", "known_error": "On oxides and halides with a U in our tests, it missed measured formation enthalpies by 0.03 eV per atom and volumes by 1% on average. Its competing phases and elements may have used any of our builds. Put on one zero, their energies agreed within 0.13 meV per atom in nine of ten, but about one magnetic run in fifty ended in another state."}, "notes": ["A learned potential took the relaxation's first steps, and DFT finished it. No distortion of lower symmetry was looked for, except any that an order of spins or orbitals brings, so the crystal may be unstable against one.", "The hull is built from a list of measured and predicted phases of these elements, in the same method. Most of those were relaxed by a learned potential and then loosely by DFT, which in a few left the potential's cell as it was.", "The energies of the metals with a U, and of O₂, F₂ and Cl₂, each have a shift that is fitted to measured formation enthalpies.", "A label such as V1 counts that element's sites, in the structure's order.", "Our list of phases has no other structure of this formula, so none was compared.", "In our tests on oxides, the gap in r²SCAN with a U missed measured ones by 0.5 eV on average, and was about as often too wide as too narrow.", "r²SCAN+U can choose the wrong magnetic order, or give one to a crystal that really has none."], "caution": "Some of these results are doubtful; see the notes after them.", "structure": {"cell": {"a": 5.226, "b": 5.243, "c": 5.515, "alpha": 89.34, "beta": 117.98, "gamma": 119.82}, "sites": [["Mn", "1a", 0, 0, 0], ["Zr", "1a", 0.9984, 0.4945, 0.4847], ["V", "1a", 0.576, 0.2864, 0.8586], ["V", "1a", 0.5754, 0.7887, 0.356], ["O", "1a", 0.069, 0.4101, 0.1448], ["O", "1a", 0.0877, 0.1742, 0.6431], ["O", "1a", 0.4684, 0.8943, 0.6377], ["O", "1a", 0.4918, 0.0703, 0.1499], ["O", "1a", 0.7345, 0.5561, 0.6367], ["O", "1a", 0.7364, 0.6625, 0.1548]], "relaxed_in": "r²SCAN+U (U = 1.7 eV on Mn and 1 eV on V)", "before_relaxation": {"source": "a calculated one from the Alexandria database", "space_group": "P1", "cell": {"a": 5.312, "b": 5.317, "c": 5.603, "alpha": 90.11, "beta": 117.56, "gamma": 119.66}, "sites": [["Mn", "1a", 0, 0, 0], ["Zr", "1a", 0.9948, 0.4944, 0.486], ["V", "1a", 0.5723, 0.2868, 0.8582], ["V", "1a", 0.5722, 0.7893, 0.3571], ["O", "1a", 0.0646, 0.4099, 0.1466], ["O", "1a", 0.0833, 0.1787, 0.6453], ["O", "1a", 0.465, 0.8973, 0.6399], ["O", "1a", 0.4903, 0.0748, 0.1536], ["O", "1a", 0.7354, 0.5629, 0.6382], ["O", "1a", 0.7381, 0.6637, 0.1554]]}}, "values": {"formation_energy_eV_per_atom": -2.763, "energy_above_hull_meV_per_atom": 82, "band_gap_eV": 1.07, "gap_is_direct": false, "least_direct_gap_eV": 1.15, "density_g_per_cm3": 5.16, "volume_Å3_per_atom": 11.08, "magnetic_order": "ferrimagnetic", "kind_of_order_is_decided_in_this_method": true, "net_moment_μB_per_formula_unit": 1.0, "dimensions_of_bonding": 3, "is_polar": true, "nearest_neighbours_Å": {"V–O": 1.95, "Zr–O": 2.03, "Mn–O": 2.1}, "neighbours": {"Mn": "6 O at 2.10 to 2.38 Å [MnO₆ octahedron, uneven bonds, angles 72 to 110°]", "Zr": "6 O at 2.03 to 2.24 Å [ZrO₆ octahedron, uneven bonds, angles 74 to 109°]", "V1 and V2": "6 O at 1.95 to 2.11 Å [VO₆ octahedron, angles 81 to 100°]", "O1, O2, O3, O4 and O6": "2 V at 1.95 to 2.11 Å, 1 Mn at 2.10 to 2.30 Å and 1 Zr at 2.03 to 2.24 Å", "O5": "2 V at 1.98 and 2.08 Å, 1 Zr at 2.06 Å and 1 Mn at 2.38 Å"}, "shortest_distances_of_other_pairs_Å": {"Zr–V": 2.92, "Mn–V": 3.0, "Mn–Zr": 3.74, "V–V": 3.76}, "lowest_mixture_of_other_formulas": [{"formula": "MnV2O4", "space_group": "I4_1/a", "share_of_atoms": 0.7, "formation_energy_eV_per_atom": -2.418, "structure_is_from": "the Materials Project"}, {"formula": "ZrO2", "space_group": "P2_1/c", "share_of_atoms": 0.3, "formation_energy_eV_per_atom": -3.841, "structure_is_from": "the Materials Project"}], "energy_above_that_mixture_meV_per_atom": 82}, "notes_on_the_results": {"notes": ["Through its 6 O, Mn shares a face with 1 V, edges with 3 V, and corners with 6 Zr and 3 V. Through its 6 O, Zr shares a face with 1 V, edges with 3 V, and corners with 6 Mn and 3 V. Through its 6 O, V1 shares a face with 1 Zr, edges with 3 Mn, and corners with 3 Zr and 6 V (V–O–V 137 to 141°). Through its 6 O, V2 shares a face with 1 Mn, edges with 3 Zr, and corners with 3 Mn and 6 V (V–O–V 137 to 141°).", "The formation energy is relative to Mn's fitted energy, ω-Zr (not its usual form), V's fitted energy and O₂'s fitted energy.", "Occupations of the d shells' natural orbitals, out of 1 for each spin, with U = 1.7 eV on Mn and 1 eV on V: Mn, majority 1.00, 0.99 × 4 and minority 0.09 × 2, 0.04, 0.03 × 2; V1, majority 0.98, 0.97, 0.28, 0.22, 0.17 and minority 0.22, 0.19, 0.10, 0.07 × 2; V2, majority 0.97, 0.96, 0.28, 0.22, 0.16 and minority 0.22, 0.20, 0.11, 0.08 × 2.", "The electrons with a U may settle in several states, and this is the lowest that a search found in this cell.", "The band gap is indirect, from a point near k = (−0.17, 0.12, 0.04) to the zone-boundary point k = (0.5, 0, −0.5). Both edges of the gap belong to the minority spin. The least direct gap within one spin lies at a point near k = (−0.18, 0.1, 0.08). Here k is in the reciprocal axes of the conventional cell."]}, "run_times": {"relaxation_and_ground_state": ["The learned potential PET-OMat, first guess at the structure, which DFT may not use (10 atoms): 11 s on 4 vCPUs (AMD EPYC).", "r²SCAN+U single point, 11 runs (10 atoms, spin-polarised): from 13 s (48 k-points, light settings) to 44 s (100 k-points) on 4 vCPUs (AMD EPYC), summing to 3.5 min.", "r²SCAN+U single point, 28 runs (20 atoms, 40 k-points, spin-polarised, light settings): 9 to 22 s each on 16 vCPUs (AMD EPYC), summing to 7.1 min.", "r²SCAN+U search for the lowest filling of the orbitals, 2 runs (10 atoms, 3×3×3 k-mesh, spin-polarised, light settings): 22 s to 1.7 min each on 4 vCPUs (AMD EPYC).", "r²SCAN+U relaxation, 4 runs (10 atoms, spin-polarised): from 28 s (100 k-points, 9 steps) to 60 s (180 k-points, 11 steps) on 16 vCPUs (AMD EPYC), summing to 2.6 min.", "r²SCAN+U single point with band energies, 2 runs (10 atoms, 7×7×7 k-mesh, spin-polarised): 21 s (bands at 45 k-points) and 36 s (bands at 264 k-points) on 16 vCPUs (AMD EPYC).", "Together these used 3.2 vCPU-hours."]}}